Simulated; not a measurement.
{"formula": "GaCrF3", "space_group": "P-1", "property": "magnetic ground state among collinear orders", "method": {"name": "r²SCAN+U+rVV10 (U = 1 eV on Cr)", "program": "dft", "known_error": "On oxides and halides with a U in our tests, it told rightly whether a magnet has a net moment or is an antiferromagnet in 158 of 184, missed measured ordered moments by 0.3 μB on average, and gave an order to 10 of 11 that really have none. Its competing phases and elements may have used one too. Put on one zero, their energies agreed within 0.13 meV per atom in nine of ten, but about one magnetic run in fifty ended in another state."}, "notes": ["The moments are spins alone, and a site's is that within a sphere whose radius is about 0.4 of its atom's shortest bond.", "In our tests on five chlorides and bromides, the gap in r²SCAN with a U was up to 1.5 eV too narrow. We have tested no fluoride, whose gap may be several eV too narrow."], "caution": "Some of these results are doubtful; see the notes after them.", "structure": {"cell": {"a": 4.451, "b": 5.165, "c": 7.376, "alpha": 97.05, "beta": 103.78, "gamma": 111.83}, "sites": [["Ga", "2i", 0.1889, 0.1917, 0.3938], ["Cr", "2i", 0.3332, 0.6957, 0.0425], ["F", "2i", 0.2995, 0.8808, 0.2783], ["F", "2i", 0.1637, 0.9183, 0.883], ["F", "2i", 0.543, 0.465, 0.1711]], "relaxed_in": "r²SCAN+U+rVV10 (U = 1 eV on Cr)", "starting_structure": "a calculated one from the Alexandria database"}, "values": {"magnetic_order": "antiferromagnetic", "kind_of_order_is_decided_in_this_method": true, "net_moment_μB_per_formula_unit": 0.0, "site_moments_μB": {"Cr": [2.9, -2.9]}, "list_of_orders": [{"order": "spins opposed in all of the Cr–Cr pairs at 2.76 Å, all at 3.01 Å, all at 3.15 Å and none at 6.65 Å", "energy_meV_per_magnetic_atom": -284}, {"order": "the ground state's order (spins opposed in all of the Cr–Cr pairs at 2.76 Å, all at 3.01 Å, all at 3.15 Å and all at 6.65 Å)", "energy_meV_per_magnetic_atom": -284}, {"order": "spins opposed in all of the Cr–Cr pairs at 2.76 Å, none at 3.01 Å, all at 3.15 Å and all at 6.65 Å", "energy_meV_per_magnetic_atom": -282}, {"order": "spins opposed in all of the Cr–Cr pairs at 2.76 Å, all at 3.01 Å, none at 3.15 Å and none at 6.65 Å", "energy_meV_per_magnetic_atom": -282}, {"order": "parallel spins", "energy_meV_per_magnetic_atom": 0}]}, "ground_state": {"method": "r²SCAN+U+rVV10", "program": "dft", "energy_above_hull_meV_per_atom": 210}, "notes_on_the_results": {"notes": ["By their coarse meshes of k-points, the list's energies can be several meV off.", "The crystal's relaxation moved far from the starting structure.", "Spins are opposed in all of the Cr–Cr pairs at 2.76 Å and in all at 3.01 Å. The spins form alternating (010) layers, 1.8 to 2.8 Å apart.", "This is the lowest state found from 30 collinear starts. The list's distances and energies, per Cr, are from rougher runs with fewer k-points, on one structure close to the final one. With the two compared states relaxed and with the full k-points, this state lies 90 meV per Cr below parallel spins. The order that is lowest in the list has no final run to set against this one, so the pattern of the opposed spins is in doubt. The list leaves out further states, from −280 up.", "The electrons with a U may settle in several states, and this is the lowest that a search found in this cell."]}}